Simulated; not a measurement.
{"formula": "KAgHF6", "space_group": "P1", "property": "refractive index and optical absorption", "method": {"name": "r²SCAN by independent particles, moved to HSE06's gap, without excitons, local fields, phonons or spin–orbit coupling", "program": "dft", "known_error": "We have no test on magnets, and in our tests on 54 other crystals with direct gaps over 1.2 eV, it missed the refractive index measured below the gap by 3% on average."}, "notes": ["The onsets share the error of HSE06's gap. We have no test on such magnets, and in our tests on 44 magnetic insulators of 3d metals HSE06 missed the measured gap by 0.7 eV on average.", "The remaining notes are on the crystal's structure and ground state.", "r²SCAN can choose the wrong magnetic order, or give one to a crystal that really has none."], "caution": "Some of these results are doubtful; see the notes after them.", "structure": {"cell": {"a": 4.962, "b": 5.368, "c": 5.527, "alpha": 82.79, "beta": 63.32, "gamma": 84.79}, "sites": [["K", "1a", 0, 0, 0], ["Ag", "1a", 0.4349, 0.4501, 0.3784], ["H", "1a", 0.4496, 0.4703, 0.864], ["F", "1a", 0.0235, 0.3766, 0.6048], ["F", "1a", 0.3338, 0.7755, 0.2491], ["F", "1a", 0.4376, 0.6123, 0.7216], ["F", "1a", 0.446, 0.2939, 0.0427], ["F", "1a", 0.543, 0.1281, 0.5102], ["F", "1a", 0.8521, 0.515, 0.154]], "relaxed_in": "r²SCAN", "starting_structure": "a calculated one from the Alexandria database"}, "values": {"refractive_index_at_long_wavelengths": 1.72, "electronic_permittivity": 2.97, "refractive_index_at_589_nm": 1.82, "refractive_index_at_589_nm_by_polarisation": {"at 44° from c": 1.76, "at 46° from a": 1.81, "at 48° from c": 1.89}, "birefringence_at_long_wavelengths": 0.129, "birefringence_at_589_nm": 0.122, "abbe_number": null, "onset_of_direct_absorption_at_1_per_μm_eV": 2.58, "onset_above_band_gap_eV": 0.04, "onset_of_direct_absorption_at_10_per_μm_eV": 3.04, "direct_absorption_at_589_nm_per_μm": 0, "efficiency_of_an_ideal_solar_cell_0.5_μm_thick_by_direct_absorption_percent": 7.2}, "ground_state": {"method": "r²SCAN", "program": "dft", "energy_above_hull_meV_per_atom": 46, "magnetic_order": "antiferromagnetic"}, "notes_on_the_results": {"notes": ["Every transition is moved up by 1.44 eV, which makes the least direct gap 2.58 eV, as in HSE06. The band gap in HSE06 is 2.53 eV, and without phonons nothing is absorbed between the two.", "The transition across r²SCAN's least direct gap is forbidden or nearly so: its Kane energy 2|p|²/m is under 0.01 eV. No transition at that point up to 3.0 eV higher has a mean Kane energy of 1 eV.", "Up to 10 eV, the mean ε₂, smoothed by 0.1 eV, has peaks of 0.83 at 3.1 eV, 1.9 at 3.8 eV, 5.6 at 4.9 eV and 6.6 at 6.0 eV.", "The mean index rises by 0.2012 from 656 to 486 nm, for an Abbe number of 4.1, which doesn't count, since the crystal absorbs at or near those wavelengths.", "Sunlight (AM1.5G) offers 5.8 mA/cm² above the band gap of 2.53 eV, of which a film 500 nm thick on a mirror, with no reflection at its front, absorbs 3.5. With only the radiative loss of a perfect absorber with that gap, a film's efficiency would be 7.2%. That is as uncertain as the absorption near the edge.", "The shift exceeds the gap that it corrects, so the strength of the absorption near the edge is uncertain. Where that absorption is strong, the index is uncertain too, even at long wavelengths. In a magnet one shift for all transitions is crude, and those within an ion's own shell, which colour many such crystals, are missing.", "The remaining notes are on the crystal's structure and ground state.", "Without a U, the gap in r²SCAN of a compound with moments on an open d shell can be several times too narrow."]}, "run_times": {"this_property": ["HSE06 single point with band energies (18 atoms, 36 k-points, bands at 6 k-points, spin-polarised): 70 s on 16 vCPUs (Intel Xeon).", "r²SCAN single point with independent-particle optics (18 atoms, 168 k-points, 84-point k-mesh for the optics, 127 bands, k·p interpolation between the k-points, spin-polarised): 87 s on 16 vCPUs (Intel Xeon).", "r²SCAN single point with independent-particle optics (18 atoms, 168 k-points, 1 k-point for the optics, 24 empty bands, spin-polarised): 42 s on 16 vCPUs (Intel Xeon).", "Together these used 53 vCPU-minutes."]}}